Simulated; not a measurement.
{"material": "Pm-3n W(100) on Fm-3m HfN(100)", "family": "joints between two conductors", "design": {"substrate": "HfN", "film": "W Pm-3n", "fit": 1}, "method": "One abrupt interface between two stoichiometric slabs in vacuum, at 0 K, with the film strained to the substrate. Indices are on the axes of each space group's standard setting. Each crystal was relaxed beforehand in r²SCAN+rVV10 in VASP. The learned potential PET-MAD ranked its faces and endings, and with D3 chose the arrangement, and but for magnetic metals and some other magnets set the film's thinning and inner displacements and each slab's far face, which DFT holds as they are. r²SCAN+rVV10 in our DFT code (PAW, 480 eV, dipole correction) relaxed up to 6 Å on each side of the interface, and the same atoms of each slab alone, for up to three pairs of endings. The values are those of the pair with the highest work of separation less the cost of its two cuts, which is the potential's less what the bare slabs gain in DFT.", "check_against_measurements": {"summary": "The works were compared with published values for 30 pairs. The 6 pairs of solid elements, whose values rest on estimated surface energies, were 0.27 J/m² off (root mean square), but the 24 of a metal on a carbide, nitride or boride, mostly measured as liquid drops and then raised by 28% (the median by which the solid metals' calculated surface energies exceed their liquids' measured surface tensions), were 1.3 J/m² too high on average, and their differences hardly beat predicting none (1.15 against 1.26 J/m²). The work functions of 41 faces, nearly all of elements, were 0.31 eV off, and 0.11 eV too low on average. Works between other compounds, and the distance, are unchecked. About a fifth of the library was added after this comparison: most of its magnets, ordered alloys and semimetals, every crystal of over 24 atoms, and those with Pr, Nd or a noble gas.", "properties": {"work of separation": {"bar": "missed, with an error in a change of 1.18 J/m², against a bar of 0.45 and 1.44 for predicting no change", "least_change_taken_as_resolved": "1.45 J/m²"}, "contact potential": {"bar": "missed, with an error in a change of 0.41 eV, against a bar of 0.30 and 0.82 for predicting no change", "least_change_taken_as_resolved": "0.45 eV"}}}, "warnings": ["Nothing tests how far the two crystals would react in time, or whether this interface could be grown. Other faces, endings or oxygen contents can give very different values."], "substrate": {"formula": "HfN", "space_group": "Fm-3m", "lattice_lengths_A": [4.514, 4.514, 4.514], "face": "(100)", "cells_in_the_ending": 1, "outer_planes_before_relaxing": "HfN, HfN at 2.3 Å", "on_the_relaxed_bare_face": "each element's outermost atom lies at a depth of 0.0 Å for N and 0.1 Å for Hf", "bare_work_function_eV": 2.2}, "film": {"formula": "W", "space_group": "Pm-3n", "lattice_lengths_A": [5.037, 5.037, 5.037], "face": "(100)", "cells_in_the_ending": 1, "outer_planes_before_relaxing": "W₃, W at 1.3 Å, W₃ at 2.5 Å", "note": "The lattice lengths are the unstrained crystal's, and the bare levels the strained film's.", "bare_work_function_eV": 5.11}, "fit": "2 cells of W(100) on 5 of HfN(100), with [01-1] along [01-3], in 50.9 Å² and 100 atoms; the film is strained by +0.2% and +0.2% in the plane and +0.0% along its normal", "values": {"work_of_separation_J_per_m2": 3.4, "shortest_distance_across_A": 2.3, "contact_potential_eV": 2.92}, "standard_errors": {}, "definitions": {"work_of_separation_J_per_m2": "The energy to part the interface into two relaxed slabs, with the film still strained.", "shortest_distance_across_A": "The shortest distance between an atom of the substrate and one of the film.", "contact_potential_eV": "The film's work function less the substrate's, on the bare faces that join."}, "search": ["the learned potential PET-MAD, with D3's dispersion, relaxed 32 placings of 2 pairs of endings, and has a work of separation of 3.36 J/m² for this one", "HfN ends, before relaxing and in one cell of its face, in HfN, HfN at 2.3 Å", "W ends, before relaxing and in one cell of its face, in W₃, W at 1.3 Å, W₃ at 2.5 Å"], "other_endings": ["in the same DFT with W ending in W, W₃ at 1.3 Å, W at 2.5 Å, which ranks 0.20 J/m² behind: contact potential +2.19 eV and work of separation 3.16 J/m², with a bare work function of 4.39 eV for W and W–N nearest across (its joined cell's furthest atom, of W, moved 0.92 Å)"], "bonding": "shortest distance across 2.30 Å (W–N, the film's atom first); contacts within 1.17 times their covalent radii and 0.7 Å of both atoms' shortest: W–N 3.9 per nm² at 2.30–2.33 Å, W–Hf 13.7 per nm² at 2.72–3.30 Å", "structure": {"cell_A": [[3.192, 6.384, 0.0], [-6.384, 3.192, 0.0], [0.0, 0.0, 38.4]], "symbols": "Hf N Hf N Hf N Hf N Hf N Hf N Hf N Hf N Hf N Hf N Hf N Hf N Hf N Hf N Hf N Hf N Hf N Hf N Hf N Hf N Hf N Hf N Hf N Hf N Hf N Hf N Hf N Hf N Hf N Hf N W W W W W W W W W W W W W W W W W W W W W W W W W W W W W W W W W W W W W W W W", "substrate_atoms": 60, "positions_from_the_learned_potential_A": [[-1.59, 4.79, 6.9], [-3.19, 3.19, 6.7], [-3.19, 3.19, 9.06], [-1.59, 4.79, 9.04], [-1.6, 4.79, 11.32], [-3.19, 3.19, 11.32], [-3.19, 3.19, 13.56], [-1.6, 4.79, 13.57], [-1.62, 4.78, 15.84], [-3.19, 3.19, 15.89], [-3.08, 3.22, 18.63], [-1.61, 4.75, 18.01], [-1.59, 7.98, 6.9], [-3.19, 6.38, 6.7], [-3.19, 6.38, 9.06], [-1.59, 7.98, 9.04], [-1.6, 7.98, 11.32], [-3.19, 6.38, 11.32], [-3.19, 6.38, 13.56], [-1.59, 7.98, 13.6], [-1.58, 7.99, 15.88], [-3.18, 6.39, 15.88], [-3.27, 6.47, 18.21], [-1.59, 8.05, 18.12], [-4.78, 4.79, 6.9], [-6.38, 3.19, 6.7], [-6.38, 3.19, 9.06], [-4.78, 4.79, 9.04], [-4.79, 4.79, 11.32], [0.0, 0.0, 11.32], [-6.38, 3.19, 13.56], [-4.79, 4.79, 13.58], [-4.75, 4.78, 15.84], [-6.38, 3.2, 15.83], [3.17, 6.38, 18.07], [-4.74, 4.79, 18.09], [1.6, 4.79, 6.9], [0.01, 3.19, 6.7], [0.0, 3.19, 9.06], [1.6, 4.79, 9.04], [1.6, 4.79, 11.32], [-0.0, 3.19, 11.32], [-0.01, 3.19, 13.56], [1.6, 4.79, 13.53], [1.58, 4.79, 15.76], [-0.01, 3.18, 15.83], [0.03, 3.17, 18.08], [1.57, 4.8, 17.88], [-1.59, 1.6, 6.9], [0.01, 6.38, 6.7], [0.0, 6.38, 9.06], [-1.59, 1.6, 9.04], [-1.6, 1.6, 11.32], [-0.0, 6.38, 11.32], [-0.01, 6.39, 13.56], [-1.6, 1.6, 13.59], [-1.63, 1.6, 15.85], [-0.02, 6.39, 15.89], [-0.04, 6.31, 18.31], [-1.61, 1.56, 18.14], [-2.89, 3.0, 31.7], [-2.09, 8.59, 30.73], [-0.11, 6.59, 30.5], [-0.89, 1.01, 30.49], [-2.89, 3.0, 29.32], [1.1, 6.99, 28.05], [-1.7, 7.4, 28.07], [-0.9, 4.99, 28.07], [-2.89, 3.0, 26.79], [-2.1, 8.59, 25.55], [-0.1, 6.59, 25.55], [-0.9, 1.01, 25.55], [-2.9, 3.0, 24.25], [1.16, 7.03, 23.12], [-1.71, 7.41, 23.14], [-0.91, 4.97, 23.16], [-2.96, 3.03, 21.64], [-2.05, 8.41, 20.34], [-0.08, 6.59, 20.99], [-1.06, 1.22, 20.41], [1.9, 4.6, 31.7], [-0.5, 3.8, 30.73], [-4.89, 5.0, 30.5], [-2.48, 5.8, 30.49], [1.9, 4.6, 29.32], [-3.69, 5.4, 28.05], [-0.1, 2.61, 28.07], [-5.68, 3.39, 28.07], [1.89, 4.6, 26.79], [-0.5, 3.8, 25.55], [-4.89, 5.0, 25.55], [-2.5, 5.79, 25.55], [1.91, 4.59, 24.22], [-3.74, 5.38, 23.05], [-0.08, 2.6, 22.99], [-5.69, 3.4, 22.9], [1.99, 4.64, 21.56], [-0.5, 3.96, 20.67], [-4.91, 4.94, 20.33], [-2.54, 5.76, 20.82]], "relaxed_positions_A": [[-1.59, 4.79, 6.9], [-3.19, 3.19, 6.7], [-3.19, 3.19, 9.06], [-1.59, 4.79, 9.04], [-1.6, 4.79, 11.32], [-3.19, 3.19, 11.32], [-3.19, 3.19, 13.59], [-1.61, 4.79, 13.55], [-1.62, 4.79, 15.85], [-3.2, 3.2, 15.9], [-3.07, 3.2, 18.62], [-1.64, 4.8, 17.99], [-1.59, 7.98, 6.9], [-3.19, 6.38, 6.7], [-3.19, 6.38, 9.06], [-1.59, 7.98, 9.04], [-1.6, 7.98, 11.32], [-3.19, 6.38, 11.32], [-3.19, 6.38, 13.61], [-1.6, 7.99, 13.59], [-1.59, 8.0, 15.92], [-3.2, 6.4, 15.91], [-3.26, 6.42, 18.23], [-1.6, 8.05, 18.16], [-4.78, 4.79, 6.9], [-6.38, 3.19, 6.7], [-6.38, 3.19, 9.06], [-4.78, 4.79, 9.04], [-4.79, 4.79, 11.32], [0.0, 0.0, 11.32], [-6.38, 3.2, 13.61], [-4.79, 4.79, 13.59], [-4.77, 4.79, 15.89], [-6.4, 3.2, 15.88], [3.16, 6.41, 18.14], [-4.79, 4.79, 18.14], [1.6, 4.79, 6.9], [0.01, 3.19, 6.7], [0.0, 3.19, 9.06], [1.6, 4.79, 9.04], [1.6, 4.79, 11.32], [0.0, 3.19, 11.32], [-0.01, 3.2, 13.6], [1.6, 4.79, 13.54], [1.57, 4.81, 15.82], [-0.01, 3.19, 15.88], [-0.01, 3.18, 18.16], [1.57, 4.79, 17.94], [-1.59, 1.6, 6.9], [0.01, 6.38, 6.7], [0.0, 6.38, 9.06], [-1.59, 1.6, 9.04], [-1.6, 1.6, 11.32], [0.0, 6.38, 11.32], [-0.01, 6.4, 13.6], [-1.6, 1.6, 13.55], [-1.63, 1.6, 15.85], [-0.02, 6.39, 15.92], [-0.01, 6.35, 18.32], [-1.63, 1.61, 18.0], [-2.77, 2.81, 31.8], [-1.97, 8.4, 30.83], [0.01, 6.4, 30.6], [-0.77, 0.82, 30.6], [-2.77, 2.81, 29.42], [1.22, 6.8, 28.15], [-1.58, 7.21, 28.17], [-0.78, 4.79, 28.17], [-2.77, 2.81, 26.89], [-1.98, 8.39, 25.65], [0.02, 6.4, 25.65], [-0.78, 0.81, 25.65], [-2.8, 2.81, 24.32], [1.25, 6.8, 23.23], [-1.6, 7.21, 23.2], [-0.79, 4.78, 23.25], [-2.85, 2.82, 21.67], [-1.95, 8.27, 20.43], [0.0, 6.36, 21.04], [-0.86, 0.81, 20.79], [2.02, 4.41, 31.8], [-0.38, 3.61, 30.83], [-4.77, 4.8, 30.6], [-2.36, 5.61, 30.6], [2.01, 4.4, 29.42], [-3.57, 5.2, 28.15], [0.01, 2.42, 28.17], [-5.56, 3.2, 28.17], [2.01, 4.4, 26.89], [-0.38, 3.61, 25.65], [-4.77, 4.8, 25.65], [-2.38, 5.6, 25.65], [2.03, 4.4, 24.31], [-3.6, 5.19, 23.12], [0.04, 2.41, 23.18], [-5.56, 3.21, 23.06], [2.09, 4.42, 21.66], [-0.43, 3.66, 20.84], [-4.87, 4.83, 20.47], [-2.43, 5.57, 20.83]], "largest_force_eV_per_A": 0.062}, "run_times": ["structure search with the learned potential PET-MAD and D3 (100 atoms): 134 s on 16 vCPUs (AMD EPYC).", "r²SCAN+rVV10 relaxation of a slab in our DFT code, 5 runs (40 to 100 atoms): 35 to 372 s each on 16 vCPUs (AMD EPYC).", "r²SCAN+rVV10 single point of a slab in our DFT code, 5 runs (40 to 100 atoms): 37 to 658 s each on 16 vCPUs (AMD EPYC, Intel Xeon)."]}